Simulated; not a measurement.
{"formula": "Ca3Fe2Si3O12", "space_group": "Ia-3d", "property": "the elastic constants, and the bulk, shear and Young's moduli", "method": {"name": "small strains, starting from the crystal as relaxed in BEEF-vdW", "program": "VASP 6.6.1", "run_in": "BEEF-vdW", "as_run": ["VASP strained the relaxed crystal, in BEEF-vdW."], "in_general": "The cell is strained slightly along each independent direction, its atoms are relaxed, and the elastic constants are read from the stresses, in the ground state's own method and magnetic order. The moduli are Hill's means for a dense polycrystal at 0 K. They say how a perfect crystal gives at first, and nothing of when it yields or breaks. Our DFT code, VASP or ABINIT gives the forces and stresses, and our own scripts fit the constants to them. Outside our DFT code they also relax the atoms, and they correct VASP's stress for its cutoff."}, "notes": ["VASP strained the relaxed crystal, in BEEF-vdW."], "structure": {"cell": {"a": 12.222}, "sites": [["Ca", "24c", 0.125, 0, 0.25], ["Fe", "16a", 0, 0, 0], ["Si", "24d", 0.375, 0, 0.25], ["O", "96h", 0.0396, 0.0487, 0.6564]], "relaxed_in": "BEEF-vdW", "starting_structure": "a measured one from the Crystallography Open Database"}, "values": {"bulk_modulus_in_GPa": 131, "shear_modulus_in_GPa": 75, "Young's_modulus_in_GPa": 188}, "notes_on_the_results": {"notes": ["Elastic constants in GPa (atoms relaxed under strains of about 1%, averaged over magnetic domains): C₁₁ = 237, C₁₂ = 77.8, C₄₄ = 71.3.", "A polycrystal, by Hill's mean: bulk modulus 131 GPa, shear modulus 74.6 GPa, Young's modulus 188 GPa, Poisson's ratio 0.26."]}, "run_times": {"this_calculation": ["The learned potential PET-OMat, finite-difference Hessian to precondition DFT's relaxation, 5 runs (80 atoms): 17 to 30 s each on 4 vCPUs (Intel Xeon), summing to 1.9 min.", "VASP, BEEF-vdW relaxation in a fixed cell for the elastic constants, 5 runs (80 atoms, 3×3×3 k-mesh, spin-polarised): from 45 min (2 steps) to 2.2 h (3 steps) on 32 vCPUs (AMD EPYC), summing to 7.4 h.", "Together these used 238 vCPU-hours."]}}